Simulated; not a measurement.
{"material": "Nb₅Te₄ on InP(110)", "family": "metallic compounds on III–V and II–VI semiconductors", "design": {"semiconductor": "InP", "face": "(110)", "contact": "Nb5Te4"}, "name": "Nb₅Te₄ on InP(110)", "semiconductor": "InP", "semiconductor_face": "(110)", "contact": "Nb5Te4", "contact_structure": "relaxed from COD 1522884", "contact_space_group": "I4/m", "spin": "none, so any magnetic order is left out", "terminating_element": null, "segregated_element": null, "method": "Periodic cells of alternating semiconductor and contact, each with two interfaces and its own orientation of the contact, which takes the strain. The learned potential PET-MAD chose each cell's endings and arrangement. Our DFT code then relaxed all but the semiconductor's middle in r²SCAN (PAW, 480 eV). A barrier joins r²SCAN's Fermi level to the bulk's HSE06 band edges through the electrostatic potential in that middle, with spin–orbit coupling in the valence edge. It and the interface energy are means of the cell's two interfaces. The interface energy is against the bulk semiconductor and the strained contact, whose strain energy is the learned potential's, at the chemical potentials given, which are in the middle of any range that is left free, and against the pure element for any added atoms. That with no reservoir has each cell at the potentials that favour it least, of those that the two crystals allow. A relaxation has settled once its forces are under 0.12 eV/Å and the next step promises under 0.03 eV, or once they are under 0.35 eV/Å and two steps have gained under 0.03 eV.", "check_against_measurements": {"summary": "This method failed its comparison with measurements on such contacts. Against 47 published barriers of cleanly laid contacts on III–V crystals, nearly all pure metals and two on an antimony-covered face, it was 0.30 eV off (root mean square), and 0.19 eV too low on average. The difference between two contacts on one crystal was 0.22 eV off, which is worse than the 0.17 eV of predicting none, though the difference between two semiconductors under one metal did beat that. These compounds, the ordered alloys and interface energies are unchecked. So these values are this method's, and aren't known to be a real contact's.", "properties": {}}, "notes": ["with one cell, the barrier is that of the arrangement found, and another search could give a different one", "every interface is clean and at 0 K; the search lets the outer 3 to 4 Å of each crystal mix, which for a reactive metal can take up most or all of the contact, as that may be only 11 Å thick", "the search is short and can miss the lowest arrangement, and the barriers have no image lowering or band bending", "the k-mesh is shifted to leave out the zone's centre, so states at a band's very edge aren't sampled; a negative barrier means that the Fermi level lies in the band, and its size is rough", "VASP supplied the band edges' small steps from the k-mesh to the true extrema, and the spin–orbit shift"], "electron_barrier_eV": 0.66, "hole_barrier_eV": 0.68, "hse06_band_gap_eV": 1.34, "interface_energy_J_per_m2": 0.54, "interface_energy_with_no_reservoir_J_per_m2": 0.63, "values_are": "means over the cells", "cells_without_a_result": 0, "barrier_standard_error_eV": 0.14, "barrier_standard_error_is": "from the 0.14 eV by which such a contact's cells usually scatter", "chemical_potentials_against_the_elements_eV": {"In": -0.38, "P": -0.38, "Nb": -0.4, "Te": -0.5}, "cells": [{"contact_face": "(100)", "contact_strains_percent": [-1.4, -2.8], "area_angstrom2": 73.9, "formula": "In42Nb30P41Te25", "electron_barrier_eV": 0.66, "hole_barrier_eV": 0.68, "interface_energy_J_per_m2": 0.54, "rough_electron_barriers_at_the_semiconductors_upper_and_lower_faces_from_the_field_in_its_middle_eV": [0.74, 0.57], "k_mesh": [4, 4, 1], "largest_force_eV_per_angstrom": 0.24, "relaxation_settled": true, "thickest_mixed_layer_angstrom": 0.2, "contact_atoms": 55, "contact_atoms_over_3.6_angstrom_from_the_semiconductors": 42, "structure_from_the_learned_potential": {"lattice_angstrom": [[4.174, 5.904, 0.0], [-8.349, 5.904, 0.0], [-3.961, -1.076, 45.923]], "species": ["Nb", "Nb", "Te", "Te", "Te", "Te", "Nb", "Nb", "Nb", "Nb", "Te", "Te", "P", "P", "In", "In", "In", "In", "P", "In", "P", "In", "P", "P", "In", "In", "P", "P", "In", "In", "P", "In", "In", "P", "P", "In", "In", "In", "P", "P", "P", "In", "In", "In", "P", "P", "P", "In", "In", "In", "P", "P", "P", "In", "In", "In", "P", "P", "P", "In", "In", "In", "P", "P", "P", "In", "In", "In", "P", "P", "P", "P", "In", "P", "P", "In", "In", "In", "P", "In", "In", "P", "P", "P", "In", "P", "P", "In", "In", "In", "In", "P", "In", "P", "Te", "P", "Nb", "Nb", "Te", "Te", "Nb", "Nb", "Nb", "Nb", "Te", "Te", "Te", "Te", "Nb", "Nb", "Nb", "Nb", "Te", "Te", "Nb", "Nb", "Te", "Te", "Nb", "Nb", "Nb", "Nb", "Te", "Te", "Te", "Te", "Nb", "Nb", "Nb", "Nb", "Te", "Te", "Nb", "Nb", "Te", "Te", "Nb", "Nb"], "cartesian_positions_angstrom": [[-5.449, 8.702, -17.607], [-7.532, 5.703, -17.53], [-1.975, 6.228, -17.317], [-3.783, 3.061, -17.12], [2.422, 5.321, -16.558], [0.301, 2.419, -16.542], [-2.302, 8.96, -16.444], [-4.581, 5.523, -16.184], [0.186, 6.519, -15.652], [-1.614, 4.231, -15.472], [-4.501, 8.043, -15.031], [-6.93, 5.254, -14.815], [-3.606, 4.681, -13.911], [0.088, 4.893, -13.767], [-1.174, 8.444, -13.786], [-2.27, 2.114, -13.708], [2.363, 3.691, -12.958], [-4.108, 6.024, -11.698], [-6.361, 7.327, -11.586], [-4.299, 11.612, -11.517], [-2.044, 7.557, -11.521], [-0.091, 5.913, -11.363], [2.062, 7.325, -11.308], [-4.151, 4.553, -9.512], [-6.266, 8.712, -9.402], [-2.034, 8.937, -9.386], [0.026, 4.368, -9.356], [-4.196, 10.264, -9.338], [-2.121, 3.022, -9.346], [-4.148, 5.912, -7.325], [-2.055, 7.401, -7.329], [0.011, 5.9, -7.299], [4.15, 5.895, -7.3], [2.077, 7.392, -7.302], [-6.267, 7.334, -7.273], [-2.087, 8.855, -5.218], [-6.262, 8.855, -5.218], [-2.087, 2.952, -5.218], [-4.174, 4.428, -5.218], [-4.174, 10.331, -5.218], [0.0, 4.428, -5.218], [-4.174, 5.904, -3.131], [-4.174, 11.807, -3.131], [0.0, 5.904, -3.131], [-2.087, 7.38, -3.131], [-6.262, 7.38, -3.131], [2.087, 7.38, -3.131], [-2.087, 8.855, -1.044], [-6.262, 8.855, -1.044], [-2.087, 2.952, -1.044], [-4.174, 4.428, -1.044], [-4.174, 10.331, -1.044], [0.0, 4.428, -1.044], [-4.174, 5.904, 1.044], [-8.349, 5.904, 1.044], [0.0, 5.904, 1.044], [-2.087, 7.38, 1.044], [-6.262, 7.38, 1.044], [2.087, 7.38, 1.044], [-2.087, 8.855, 3.131], [-6.262, 8.855, 3.131], [-2.087, 2.952, 3.131], [-4.174, 4.428, 3.131], [-4.174, 10.331, 3.131], [0.0, 4.428, 3.131], [-4.174, 5.904, 5.218], [-8.349, 5.904, 5.218], [0.0, 5.904, 5.218], [-2.087, 7.38, 5.218], [-6.262, 7.38, 5.218], [2.087, 7.38, 5.218], [-4.19, 4.383, 7.276], [-6.256, 8.868, 7.294], [0.001, 4.432, 7.298], [-4.176, 10.351, 7.316], [-2.118, 8.835, 7.322], [-2.082, 2.941, 7.33], [-0.022, 5.978, 9.336], [-6.224, 7.391, 9.366], [-8.324, 5.939, 9.396], [-4.207, 5.792, 9.394], [-2.152, 7.36, 9.403], [-2.081, 1.498, 9.46], [-0.029, 4.447, 11.36], [2.104, 3.007, 11.436], [-4.327, 4.319, 11.514], [-4.161, 10.414, 11.528], [-2.168, 3.001, 11.575], [-2.276, 8.597, 11.72], [-3.811, 6.344, 13.058], [0.228, 0.422, 13.296], [-5.972, 7.598, 13.594], [0.196, 5.294, 13.706], [-1.692, 2.031, 13.951], [-1.17, 8.401, 15.055], [-2.966, 5.322, 15.285], [-1.131, 3.73, 15.837], [1.076, 6.919, 15.85], [3.353, 5.218, 16.266], [1.196, 2.318, 16.464], [-3.682, 3.648, 17.004], [-1.708, 6.481, 17.049], [1.081, 4.725, 17.852], [-1.122, 1.602, 17.879], [-5.846, 5.09, 18.019], [-3.776, 8.045, 17.996], [0.436, 7.274, 18.727], [-1.556, 4.261, 18.767], [-4.263, 10.604, 19.025], [-6.312, 7.626, 19.101], [-1.67, 8.747, 19.799], [-3.694, 5.809, 19.753], [-0.377, 1.2, 20.511], [1.714, 4.18, 20.478], [-4.208, 8.374, 21.057], [-6.307, 5.403, 21.056], [-1.802, 6.64, 21.667], [-3.874, 3.698, 21.628], [-4.76, 10.93, 22.362], [-6.788, 7.989, 22.321], [-2.11, 9.112, 23.029], [-4.227, 6.128, 23.034], [1.458, 6.564, 23.314], [-0.569, 3.56, 23.385], [-4.685, 8.698, 24.063], [-6.806, 5.752, 24.057], [-1.097, 6.124, 24.384], [-3.175, 3.219, 24.347], [1.569, 4.371, 25.058], [-0.614, 1.287, 25.093], [-1.415, 8.601, 25.738], [-3.538, 5.651, 25.736], [-1.11, 3.92, 26.334], [1.011, 6.912, 26.335], [1.333, 2.254, 26.876], [3.417, 5.137, 27.016], [-1.558, 6.46, 27.553], [-3.712, 3.596, 27.653]]}, "structure_relaxed_in_r2scan": {"lattice_angstrom": [[4.174, 5.904, 0.0], [-8.349, 5.904, 0.0], [-4.017, -1.038, 45.957]], "species": ["Nb", "Nb", "Te", "Te", "Te", "Te", "Nb", "Nb", "Nb", "Nb", "Te", "Te", "P", "P", "In", "In", "In", "In", "P", "In", "P", "In", "P", "P", "In", "In", "P", "P", "In", "In", "P", "In", "In", "P", "P", "In", "In", "In", "P", "P", "P", "In", "In", "In", "P", "P", "P", "In", "In", "In", "P", "P", "P", "In", "In", "In", "P", "P", "P", "In", "In", "In", "P", "P", "P", "In", "In", "In", "P", "P", "P", "P", "In", "P", "P", "In", "In", "In", "P", "In", "In", "P", "P", "P", "In", "P", "P", "In", "In", "In", "In", "P", "In", "P", "Te", "P", "Nb", "Nb", "Te", "Te", "Nb", "Nb", "Nb", "Nb", "Te", "Te", "Te", "Te", "Nb", "Nb", "Nb", "Nb", "Te", "Te", "Nb", "Nb", "Te", "Te", "Nb", "Nb", "Nb", "Nb", "Te", "Te", "Te", "Te", "Nb", "Nb", "Nb", "Nb", "Te", "Te", "Nb", "Nb", "Te", "Te", "Nb", "Nb"], "cartesian_positions_angstrom": [[-5.362, 8.679, -17.59], [-7.499, 5.641, -17.559], [-1.881, 6.165, -17.325], [-3.816, 3.104, -17.162], [2.452, 5.319, -16.552], [0.33, 2.399, -16.582], [-2.397, 8.855, -16.444], [-4.555, 5.646, -16.244], [0.251, 6.622, -15.706], [-1.643, 4.115, -15.547], [-4.548, 8.059, -14.936], [-6.876, 5.222, -14.855], [-3.613, 4.697, -13.934], [0.091, 4.902, -13.84], [-1.176, 8.485, -13.771], [-2.236, 2.151, -13.62], [2.299, 3.715, -12.922], [-4.109, 6.027, -11.72], [-6.392, 7.31, -11.617], [-4.336, 11.58, -11.501], [-2.069, 7.582, -11.525], [-0.151, 5.888, -11.426], [2.018, 7.291, -11.269], [-4.158, 4.571, -9.519], [-6.275, 8.692, -9.417], [-2.032, 8.947, -9.373], [0.014, 4.368, -9.388], [-4.213, 10.25, -9.314], [-2.139, 3.026, -9.335], [-4.155, 5.917, -7.328], [-2.058, 7.399, -7.327], [0.005, 5.887, -7.316], [4.14, 5.894, -7.299], [2.067, 7.391, -7.298], [-6.279, 7.337, -7.274], [-2.087, 8.855, -5.218], [-6.262, 8.855, -5.218], [-2.087, 2.952, -5.218], [-4.174, 4.428, -5.218], [-4.174, 10.331, -5.218], [0.0, 4.428, -5.218], [-4.174, 5.904, -3.131], [-4.174, 11.807, -3.131], [0.0, 5.904, -3.131], [-2.087, 7.38, -3.131], [-6.262, 7.38, -3.131], [2.087, 7.38, -3.131], [-2.087, 8.855, -1.044], [-6.262, 8.855, -1.044], [-2.087, 2.952, -1.044], [-4.174, 4.428, -1.044], [-4.174, 10.331, -1.044], [0.0, 4.428, -1.044], [-4.174, 5.904, 1.044], [-8.349, 5.904, 1.044], [0.0, 5.904, 1.044], [-2.087, 7.38, 1.044], [-6.262, 7.38, 1.044], [2.087, 7.38, 1.044], [-2.087, 8.855, 3.131], [-6.262, 8.855, 3.131], [-2.087, 2.952, 3.131], [-4.174, 4.428, 3.131], [-4.174, 10.331, 3.131], [0.0, 4.428, 3.131], [-4.174, 5.904, 5.218], [-8.349, 5.904, 5.218], [0.0, 5.904, 5.218], [-2.087, 7.38, 5.218], [-6.262, 7.38, 5.218], [2.087, 7.38, 5.218], [-4.187, 4.39, 7.283], [-6.252, 8.855, 7.305], [0.008, 4.429, 7.299], [-4.174, 10.347, 7.312], [-2.113, 8.836, 7.313], [-2.079, 2.943, 7.326], [-0.012, 5.976, 9.33], [-6.217, 7.391, 9.392], [-8.311, 5.923, 9.396], [-4.198, 5.785, 9.41], [-2.148, 7.353, 9.378], [-2.065, 1.489, 9.445], [-0.029, 4.457, 11.375], [2.098, 3.01, 11.464], [-4.308, 4.308, 11.548], [-4.151, 10.389, 11.528], [-2.145, 2.984, 11.544], [-2.257, 8.565, 11.692], [-3.778, 6.35, 13.06], [0.254, 0.427, 13.254], [-5.948, 7.573, 13.61], [0.146, 5.354, 13.727], [-1.667, 2.017, 13.921], [-1.135, 8.405, 15.073], [-2.933, 5.3, 15.314], [-1.16, 3.652, 15.867], [1.13, 6.957, 15.893], [3.39, 5.212, 16.333], [1.237, 2.308, 16.475], [-3.691, 3.642, 17.069], [-1.679, 6.501, 17.074], [1.061, 4.713, 17.819], [-1.067, 1.62, 17.883], [-5.832, 5.101, 17.992], [-3.728, 8.027, 18.008], [0.464, 7.278, 18.754], [-1.572, 4.287, 18.782], [-4.196, 10.583, 19.071], [-6.287, 7.61, 19.112], [-1.621, 8.772, 19.804], [-3.699, 5.783, 19.786], [-0.353, 1.206, 20.523], [1.722, 4.186, 20.43], [-4.186, 8.389, 21.072], [-6.315, 5.397, 21.065], [-1.801, 6.66, 21.68], [-3.891, 3.722, 21.696], [-4.813, 10.919, 22.36], [-6.792, 8.076, 22.338], [-2.125, 9.095, 23.088], [-4.22, 6.179, 23.07], [1.483, 6.545, 23.363], [-0.568, 3.579, 23.436], [-4.692, 8.728, 24.101], [-6.824, 5.778, 24.018], [-1.096, 6.189, 24.358], [-3.2, 3.188, 24.35], [1.58, 4.343, 25.087], [-0.583, 1.288, 25.108], [-1.418, 8.613, 25.758], [-3.506, 5.641, 25.72], [-1.107, 3.921, 26.37], [1.002, 6.933, 26.362], [1.336, 2.237, 26.908], [3.395, 5.172, 27.047], [-1.624, 6.496, 27.618], [-3.714, 3.63, 27.699]]}}], "notes_on_the_results": {"notes": ["the search could add or remove atoms at the chemical potentials given, as if from a reservoir, and the interface energy includes what that gained; had the two crystals been their only source, with pure elements left over, the same cells would give 0.63 J/m², or less if those elements reacted in turn"]}, "run_times": ["structure search with the learned potential PET-MAD (138 atoms): 560 s on 16 vCPUs (AMD EPYC).", "r²SCAN relaxation in our DFT code (138 atoms): 245 s on 16 vCPUs (AMD EPYC).", "r²SCAN single point in our DFT code (138 atoms): 715 s on 60 vCPUs (AMD EPYC)."]}